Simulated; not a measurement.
{"formula": "Zr3TiF15", "space_group": "C2/c", "property": "electric field gradients and quadrupole couplings", "method": {"name": "r²SCAN+U (U = 1.4 eV on Ti)", "program": "dft", "known_error": "In our tests on 74 crystals, none a known magnet or with a U, 83 quadrupole couplings lay typically 10% from the measured ones, but small ones can be far off, and in four salts with nearly degenerate d orbitals Fe's Mössbauer splittings were mostly 1.6 to 3 times too large."}, "notes": ["The gradients are for atoms at rest. Vzz is the tensor's principal value of largest size. A coupling is the size of eQVzz/h, for the isotope's tabulated quadrupole moment Q (Stone, IAEA, INDC(NDS)-0833, 2021). A site's number counts its element's sites in the structure's order.", "The gradients are those of the magnetic state, whose order, uneven filling of the orbitals or slight distortion can give a site a gradient or an asymmetry that the structure's symmetry forbids. Where it makes a site's atoms differ, the largest is given. An NQR line leaves out the hyperfine field of that order, which would split it.", "The remaining notes are on the crystal's structure and ground state.", "In our tests on five chlorides and bromides, the gap in r²SCAN with a U was up to 1.5 eV too narrow. We have tested no fluoride, whose gap may be several eV too narrow.", "r²SCAN+U can choose the wrong magnetic order, or give one to a crystal that really has none.", "A U can give moments to a compound with one d electron that really has none, as it does the metal SrVO₃, and VO₂, whose ions really pair.", "With a U, an order of the d orbitals can distort a crystal far more than it really does."], "caution": "The crystal's structure or ground state is in some doubt; see the notes after the results.", "values": {"sites": {"Zr1": {"Vzz_1e21_V_per_m2": -4.46, "asymmetry": 0.22, "isotope": "91Zr", "quadrupole_coupling_size_MHz": 19.0, "highest_NQR_line_MHz": 5.64}, "Zr2": {"Vzz_1e21_V_per_m2": -3.21, "asymmetry": 0.45, "isotope": "91Zr", "quadrupole_coupling_size_MHz": 13.6, "highest_NQR_line_MHz": 3.95}, "Ti": {"Vzz_1e21_V_per_m2": 9.5, "asymmetry": 0.22, "Vzz_axis": "at 44° to its shortest bond (to F)", "isotope": "49Ti", "quadrupole_coupling_size_MHz": 56.7, "highest_NQR_line_MHz": 12.1}, "F1": {"Vzz_1e21_V_per_m2": 11.4, "asymmetry": 0.13}, "F2": {"Vzz_1e21_V_per_m2": 9.88, "asymmetry": 0.13}, "F3": {"Vzz_1e21_V_per_m2": 9.33, "asymmetry": 0.07}, "F4": {"Vzz_1e21_V_per_m2": 9.64, "asymmetry": 0.06}, "F5": {"Vzz_1e21_V_per_m2": 11.4, "asymmetry": 0.17}, "F6": {"Vzz_1e21_V_per_m2": 9.73, "asymmetry": 0.16}, "F7": {"Vzz_1e21_V_per_m2": 9.25, "asymmetry": 0.09}, "F8": {"Vzz_1e21_V_per_m2": 9.34, "asymmetry": 0.07}}}, "structure": {"cell": {"a": 10.193, "b": 11.935, "c": 7.868, "beta": 105.48}, "sites": [["Zr", "4e", 0, 0.1819, 0.25], ["Zr", "8f", 0.2153, 0.4659, 0.3191], ["Ti", "4e", 0, 0.7507, 0.25], ["F", "4e", 0, 0.4587, 0.25], ["F", "8f", 0.0242, 0.2545, 0.0133], ["F", "8f", 0.1143, 0.0666, 0.1462], ["F", "8f", 0.1431, 0.1332, 0.7803], ["F", "8f", 0.144, 0.1027, 0.4596], ["F", "8f", 0.1447, 0.3639, 0.7747], ["F", "8f", 0.1567, 0.2983, 0.3232], ["F", "8f", 0.1613, 0.4837, 0.0472]], "relaxed_in": "r²SCAN+U (U = 1.4 eV on Ti)", "starting_structure": "a guess, made by putting other elements into another crystal's structure, and relaxing or resizing it with learned potentials"}, "ground_state": {"method": "r²SCAN+U", "program": "dft", "energy_above_hull_meV_per_atom": 0, "magnetic_order": "ferromagnetic", "kind_of_order_is_decided_in_this_method": false}, "notes_on_the_results": {"notes": ["The remaining notes are on the crystal's structure and ground state.", "The crystal's relaxation began in space group R-3c with 38 atoms in the primitive cell, and didn't keep that symmetry.", "The magnetic order is undecided, since the lowest states are too close to rank with confidence.", "The electrons with a U may settle in several states, and this is the lowest that a search found in this cell."]}, "run_times": {"this_property": ["r²SCAN+U single point with electric field gradients (38 atoms, 96 k-points, spin-polarised): 89 s on 16 vCPUs (Intel Xeon)."]}}